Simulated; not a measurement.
{"formula": "CaGeO3", "space_group": "I4_1/a", "property": "point defect", "of": {"defect": "Sb on Ge's site", "site": ["Ge", "8d", 0, 0, 0.5]}, "method": {"name": "r²SCAN supercell at one k-point, searched from several starting structures in PBEsol, relaxed in VASP, given its energies by single points in our DFT code, corrected for its size, and set against HSE06's band edges", "program": "VASP 6.6.1 for the supercells' structures, with our DFT code for their energies, our DFT code for the band edges and the permittivity, and pydefect 0.10.1 for the correction", "known_error": "Twenty donors' levels were 0.15 eV from measured ones on average, but the seven deeper than 0.1 eV were 0.4 off and the worst 1.4; formation energies were 0.5 eV off for Schottky and Frenkel pairs, nearly all in halides, and a like calculation of neutral oxygen vacancies was 0.8 eV off. All those tests but the oxygen vacancies' had VASP's energies for the supercells, and not our DFT code's. The cells weren't relaxed again in our DFT code, which would usually change the energies only slightly."}, "notes": ["The remaining notes are on the crystal's structure and ground state.", "The measured crystal that matches it was made under high pressure, and may be only metastable at normal pressure.", "The gap in r²SCAN is typically 20 to 30% too narrow, by our tests."], "caution": "Some of these results are doubtful; see the notes after them.", "values": {"host_band_gap_eV": 4.58, "stable_charges": null, "transition_levels": [{"charges": "+1/0", "above_valence_band_eV": null, "below_conduction_band_eV": null}, {"charges": "0/-1", "above_valence_band_eV": null, "below_conduction_band_eV": null}], "formation_energy_with_fermi_level_at_valence_band_top_eV": {"+1": -2.61, "0": null, "-1": 5.16}, "formation_energy_with_fermi_level_in_mid_gap_eV": -0.32, "growth_for_these_energies": {"favours_the_defect": "most", "chemical_potentials_from_elements_at_0_K_eV": {"Sb": 0.0, "Ge": -0.91}, "in_equilibrium_with": ["elemental Sb", "solid Ca₂GeO₄ from the Materials Project", "solid Ca₂Sb₂O₇ from the Materials Project"]}, "unpaired_electrons": {"+1": 0, "0": 1, "-1": 0}}, "structure": {"origin_choice": 2, "cell": {"a": 12.519, "c": 12.363}, "sites": [["Ca", "8c", 0, 0, 0], ["Ca", "8e", 0, 0.25, 0.373], ["Ca", "16f", 0.1244, 0.0034, 0.2473], ["Ge", "4a", 0, 0.25, 0.125], ["Ge", "4b", 0, 0.25, 0.625], ["Ge", "8d", 0, 0, 0.5], ["Ge", "16f", 0.1266, 0.0148, 0.7429], ["O", "16f", 0.0305, 0.0666, 0.8292], ["O", "16f", 0.0406, 0.1468, 0.5346], ["O", "16f", 0.0423, 0.4569, 0.3606], ["O", "16f", 0.0677, 0.3332, 0.0331], ["O", "16f", 0.1391, 0.4739, 0.5563], ["O", "16f", 0.1717, 0.0384, 0.0503]], "relaxed_in": "r²SCAN", "starting_structure": "a measured one from the Crystallography Open Database"}, "ground_state": {"method": "r²SCAN", "program": "our DFT code", "energy_above_hull_meV_per_atom": 0, "magnetic_order": "none"}, "notes_on_the_results": {"notes": ["Charges from +1 to −1 were calculated, in a supercell of 80 atoms whose images lie 10.8 Å apart. There, at one mean-value k-point, away from Γ, VASP relaxed 13 defect structures with PBEsol, and then, with r²SCAN, the best at each charge that the defect held. A relaxation stops, often at its first step in the second functional, once it is predicted to gain under 4 meV more in the first or 8 meV in the second, and that gain is counted. One that runs out of steps may have up to 50 meV left. The size correction (after Kumagai and Oba) uses a static permittivity of 10.0 to 10.4 by axis. Of three sites it is on the one that is lowest at a charge of +1, by 0.67 and 1.24 eV in PBEsol. Its other charges were started only there, and on another site its levels may differ. Of the four sites that Ge has, only three were calculated.", "Aligned by the mean electrostatic potential, HSE06's valence-band top lies 0.81 eV below r²SCAN's, and its conduction-band bottom 0.34 eV above r²SCAN's, whose gap is 3.42 eV with the supercell's settings. Unless it is said below, a deep level stays put while those edges move, so its depth changes by that edge's shift.", "The formation energies and levels are from single points in our DFT code with r²SCAN, at the same k-point, on the structures that VASP relaxed: the perfect cell's and the defect's at charges of +1, 0 and −1, and also as the trapped electron distorts it. The elements' energies are our DFT code's too, as the chemical potentials are. The structures, the spins, the orbitals that decide which states count and the relaxation that follows a capture are VASP's. So are r²SCAN's own gap and band edges above.", "The charges' crossing (+1/−1) lies 3.88 eV above the valence-band top.", "At a charge of +1, it has 6 O at 1.96 to 2.00 Å, where Ge had 6 O at 1.88 to 1.95 Å. At a charge of −1, it has 6 O at 2.19 Å, where Ge had 6 O at 1.88 to 1.95 Å. At a charge of 0 the defect has the localised electron. 31% of its orbital is on one Sb, with 47% in all on six O nearby. The Sb's 6 bonds to O, of 1.96 to 2.00 Å, lengthen by 0.10 Å.", "The following capture's numbers are only for information, and aren't settled, since the energy of one of its two charges isn't. At a charge of 0 the defect can capture a hole from the valence-band top, which frees 3.60 eV. The atoms then move, by 1.6 amu^½ Å in mass-weighted distance, and give 1.20 eV to phonons, so the emission peaks at 2.40 eV. Of that relaxation, 0.38 eV is the correction for the cell's size, mostly for the ions' polarisation beyond it. The motion and its forces are only those within the cell. By the forces that set off that motion, the phonons' mean energy is 79 meV, and so the Huang–Rhys factor is 15. That makes the band 0.72 eV wide at half its height in the cold, and 0.76 eV at 300 K. The two states' parabolas cross 1.2 eV up, which is the classical barrier to capture without light. Any error in HSE06's gap passes into these energies.", "At a charge of 0 the electron is loosely trapped. In our tests such ones came out up to 1.1 eV deeper than in HSE06, so that charge's energy and levels aren't settled.", "These numbers aren't settled, and are only for information. The charges that came out stable are +1, 0 and −1. With the Fermi level at the valence-band top, the formation energy came out at 0.99 eV at a charge of 0. A localised carrier's energy is from an orbital of the distorted cell without it, and moves with its band edge from r²SCAN to HSE06. Counted from the valence-band top, the runs put the level (+1/0) at 3.60 eV and the level (0/−1) at 4.17 eV.", "O₂ is taken as no richer than at 1000 K and 1 bar, and all else is at 0 K. With the Fermi level less than 2.61 eV above the valence-band top its energy is below zero, so it would form until it had pushed the Fermi level back.", "Only the nearest neighbours are listed, so longer bonds may be left out. HSE06 often makes so wide a gap too narrow, by a few tenths of an eV or, in the widest, by over 2 eV, so levels may lie further from one edge or both than is given, and one just inside the true gap may be missed. The edges' error also passes into the formation energies of charged states, and of those with a shallow or localised carrier."]}, "run_times": {"this_property": ["Our DFT code, r²SCAN single point (80 atoms, 16 k-points): 16 s on 16 vCPUs (AMD EPYC).", "Our DFT code, HSE06 single point (80 atoms, 4 k-points): 3.2 min on 32 vCPUs (AMD EPYC).", "Our DFT code, r²SCAN single point with band energies (80 atoms, 3×3×3 k-mesh, bands at 4 k-points): 24 s on 16 vCPUs (AMD EPYC).", "Our DFT code, r²SCAN DFPT Γ-point phonons, permittivity and Born charges with their ground state (80 atoms, 16 k-points, further k-points of its own for the field's response): 5.7 min on 16 vCPUs (AMD EPYC).", "pydefect, finite-size charge corrections, 19 runs: 2 to 3 s each on 4 vCPUs, summing to 41 s.", "Our DFT code, r²SCAN single point, 5 runs (80 atoms, 1 k-point): from 21 s to 52 s (spin-polarised) on 4 vCPUs (Intel Xeon), summing to 3.3 min.", "Our DFT code, r²SCAN single point with band energies (80 atoms, 3×3×3 k-mesh, bands at 11 k-points): 76 s on 4 vCPUs (Intel Xeon).", "Its runs, timed or not, include those on the perfect crystal, and any on an element, but not those behind its hull of competing phases."]}}